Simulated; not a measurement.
{"series": "on bare cubic TaN(100), distorted: a precursor of Mo dissociates at its bond to Cl", "what_changes": "the rest of the precursor", "about": "These values are gathered from the members' own records, and the series may have further members that aren't given here. A pair of members is compared in the methods that have both. The methods disagree on it if two put it in opposite orders, each by more than any stated margin, and it's otherwise too close to tell if one is within that margin. Signs are counted likewise. A percentage is null where the mean size is within the margin. Agreement between methods doesn't show that they're right.", "quantities": [{"quantity": "the barrier from the lowest earlier minimum on the surface to the saddle, in eV"}, {"quantity": "the largest rise on the whole way from the reactants to the products, any desorption included, in eV"}, {"quantity": "the saddle's energy from the gas, in eV", "methods_and_checks": ["Plane-wave PAW DFT on slabs in the DFT code, with no zero-point terms. A learned potential proposed the structures, r²SCAN+rVV10 converged them, and any other method is a single point on those. This sort of step missed our check against measurements. Against 10 barriers from the gas to the dissociation of H₂, CH₄ and NH₃ on elemental metals, derived from experiments, r²SCAN+rVV10 was off by 0.34 eV on average (55% of their mean size), and too low in 9. Of 24 differences over 0.3 eV between those cases, r²SCAN+rVV10 had the right sign in 24, and was off by 0.26 eV (35%) on average. Most of the references are for a rigid face, where ours relaxes. That of H₂ on Ru is on the way in from the gas, where ours is a later saddle. No precursor was checked. RPBE has no dispersion term, so can put a state that dispersion binds, as it does a large adsorbed molecule, far too high. The methods' agreement is therefore also counted without it."], "members": [{"member": "MoCl₅", "note": "Its own record lists a doubt. ", "r²SCAN+rVV10": -7.24, "rev-vdW-DF2": -6.26, "RPBE": -4.08}, {"member": "MoO₂Cl₂", "note": "Its own record lists a doubt. Its saddle is very loose, or another motion's. DFT also found a path with no barrier, whose end or products lie higher. The program warned of one of its states in rev-vdW-DF2 and RPBE.", "r²SCAN+rVV10": -5.73, "rev-vdW-DF2": -4.88, "RPBE": -3.04}], "agreement": {"margin": 0.03, "all methods but RPBE": {"on_each_member's_sign": {"agree": 2, "disagree": 0}, "on_each_pair's_order": {"agree": 1, "disagree": 0}}, "all methods": {"on_each_member's_sign": {"agree": 2, "disagree": 0}, "on_each_pair's_order": {"agree": 1, "disagree": 0}}, "rev-vdW-DF2 against r²SCAN+rVV10": {"on_each_member's_sign": {"agree": 2, "disagree": 0}, "on_each_pair's_order": {"agree": 1, "disagree": 0}, "mean_difference": 0.915, "mean_absolute_difference_as_percent_of_the_mean_size": 14.1, "mean_absolute_difference_in_changes_between_members_as_percent_of_their_mean_size": 8.6}, "RPBE against r²SCAN+rVV10": {"on_each_member's_sign": {"agree": 2, "disagree": 0}, "on_each_pair's_order": {"agree": 1, "disagree": 0}, "mean_difference": 2.93, "mean_absolute_difference_as_percent_of_the_mean_size": 45.1, "mean_absolute_difference_in_changes_between_members_as_percent_of_their_mean_size": 31.1}}}, {"quantity": "the adsorption energy, in eV", "methods_and_checks": ["Plane-wave PAW DFT on slabs in the DFT code, with no zero-point terms. A learned potential proposed the structures, r²SCAN+rVV10 converged them, and any other method is a single point on those. This sort of step missed our check against measurements. Against 10 barriers from the gas to the dissociation of H₂, CH₄ and NH₃ on elemental metals, derived from experiments, r²SCAN+rVV10 was off by 0.34 eV on average (55% of their mean size), and too low in 9. Of 24 differences over 0.3 eV between those cases, r²SCAN+rVV10 had the right sign in 24, and was off by 0.26 eV (35%) on average. Most of the references are for a rigid face, where ours relaxes. That of H₂ on Ru is on the way in from the gas, where ours is a later saddle. No precursor was checked. RPBE has no dispersion term, so can put a state that dispersion binds, as it does a large adsorbed molecule, far too high. The methods' agreement is therefore also counted without it."], "members": [{"member": "MoCl₅", "note": "Its own record lists a doubt. ", "r²SCAN+rVV10": -7.97, "rev-vdW-DF2": -7.12, "RPBE": -5.04}, {"member": "MoO₂Cl₂", "note": "Its own record lists a doubt. The program warned of one of its states in RPBE.", "r²SCAN+rVV10": -6.76, "rev-vdW-DF2": -5.82, "RPBE": -4.03}], "agreement": {"margin": 0.03, "all methods but RPBE": {"on_each_member's_sign": {"agree": 2, "disagree": 0}, "on_each_pair's_order": {"agree": 1, "disagree": 0}}, "all methods": {"on_each_member's_sign": {"agree": 2, "disagree": 0}, "on_each_pair's_order": {"agree": 1, "disagree": 0}}, "rev-vdW-DF2 against r²SCAN+rVV10": {"on_each_member's_sign": {"agree": 2, "disagree": 0}, "on_each_pair's_order": {"agree": 1, "disagree": 0}, "mean_difference": 0.895, "mean_absolute_difference_as_percent_of_the_mean_size": 12.2, "mean_absolute_difference_in_changes_between_members_as_percent_of_their_mean_size": 7.4}, "RPBE against r²SCAN+rVV10": {"on_each_member's_sign": {"agree": 2, "disagree": 0}, "on_each_pair's_order": {"agree": 1, "disagree": 0}, "mean_difference": 2.83, "mean_absolute_difference_as_percent_of_the_mean_size": 38.4, "mean_absolute_difference_in_changes_between_members_as_percent_of_their_mean_size": 16.5}}}, {"quantity": "the reaction energy, in eV", "methods_and_checks": ["Plane-wave PAW DFT on slabs in the DFT code, with no zero-point terms. A learned potential proposed the structures, r²SCAN+rVV10 converged them, and any other method is a single point on those. This sort of step missed our check against measurements. Against 10 barriers from the gas to the dissociation of H₂, CH₄ and NH₃ on elemental metals, derived from experiments, r²SCAN+rVV10 was off by 0.34 eV on average (55% of their mean size), and too low in 9. Of 24 differences over 0.3 eV between those cases, r²SCAN+rVV10 had the right sign in 24, and was off by 0.26 eV (35%) on average. Most of the references are for a rigid face, where ours relaxes. That of H₂ on Ru is on the way in from the gas, where ours is a later saddle. No precursor was checked. RPBE has no dispersion term, so can put a state that dispersion binds, as it does a large adsorbed molecule, far too high. The methods' agreement is therefore also counted without it."], "members": [{"member": "MoCl₅", "note": "Its own record lists a doubt. ", "r²SCAN+rVV10": -8.64, "rev-vdW-DF2": -7.77, "RPBE": -5.52}, {"member": "MoO₂Cl₂", "note": "Its own record lists a doubt. The program warned of one of its states in rev-vdW-DF2 and RPBE.", "r²SCAN+rVV10": -5.79, "rev-vdW-DF2": -5.03, "RPBE": -3.48}], "agreement": {"margin": 0.03, "all methods but RPBE": {"on_each_member's_sign": {"agree": 2, "disagree": 0}, "on_each_pair's_order": {"agree": 1, "disagree": 0}}, "all methods": {"on_each_member's_sign": {"agree": 2, "disagree": 0}, "on_each_pair's_order": {"agree": 1, "disagree": 0}}, "rev-vdW-DF2 against r²SCAN+rVV10": {"on_each_member's_sign": {"agree": 2, "disagree": 0}, "on_each_pair's_order": {"agree": 1, "disagree": 0}, "mean_difference": 0.815, "mean_absolute_difference_as_percent_of_the_mean_size": 11.3, "mean_absolute_difference_in_changes_between_members_as_percent_of_their_mean_size": 3.9}, "RPBE against r²SCAN+rVV10": {"on_each_member's_sign": {"agree": 2, "disagree": 0}, "on_each_pair's_order": {"agree": 1, "disagree": 0}, "mean_difference": 2.72, "mean_absolute_difference_as_percent_of_the_mean_size": 37.6, "mean_absolute_difference_in_changes_between_members_as_percent_of_their_mean_size": 28.4}}}]}